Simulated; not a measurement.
{"material": "amorphous Si₀.₉Ba₀.₁O₁.₉ on 4H-SiC", "family": "amorphous insulators on GaN and silicon carbide", "design": {"channel": "4H-SiC", "host": "Si", "guest": "Ba", "share": 0.1, "nitrogen": 0}, "what": "one periodic stack of amorphous Si₀.₉Ba₀.₁O₁.₉ and 4H-SiC(0001), with two interfaces", "formula": "Ba4C120H24O82Si153", "method": "Quenched from the melt with the learned potential PET-MAD, and partly relaxed in r²SCAN with the channel's inner planes held. The barriers use this stack's line-up, HSE06 edges for the channel, and dielectric-dependent PBE0 edges for the vibrating glass. The channel is two mirrored halves, whose backs are capped with hydrogen and face each other across a gap.", "check_against_measurements": {"summary": "Barriers for holes were compared with 18 photoemission values from three groups, mostly of simple oxides on GaN. A change of insulator within one group's values was 0.63 eV off, against 1.03 eV for predicting no change, but among the metal oxides alone it was hardly better than predicting no change. Barriers for electrons failed the same check (1.6 eV off, no better than no change), and oxynitrides, the interface's own dipole and the other properties are unchecked.", "properties": {"barrier for holes": {"bar": "missed, with an error in a change of 0.63 eV, where 0.5 was allowed and predicting no change gives 1.03", "least_change_taken_as_resolved": "0.65 eV"}}, "failed": {"barrier for electrons": "an error in a change of 1.63 eV, against a bar of 0.50 and 1.60 for predicting no change"}}, "known_limit": "Against 12 measured cases on GaN and SiC, ten of this method's conduction edges were within about 0.8 eV, as often high as low. MgO's was about 3 eV too low, and that of an oxide of Al and Ti 1.5 eV too high. So a change in the barrier for electrons between insulators was no better than predicting none.", "caveats": ["By our own rule, a cell is partly crystallised if its cations' strongest Bragg peak is over half a perfect crystal's. Glassy ones have 0.15 to 0.4 of it, and some lie between.", "The hybrid's gaps of these glasses can miss those of real films by about 2 eV either way. Silica's is 9.9 eV against a measured 8.9 (Afanas'ev and Stesmans, 2000), and MgO's barriers on GaN are 2.3 eV for holes and 0.1 for electrons, against a measured 1.2 and 2.8 (Supardan and colleagues, 2019)."], "against_photoemission": "This very pair wasn't compared. In the check's SiO₂ on 4H-SiC, the insulator's conduction edge over the channel's valence edge is 0.13 eV above one group's measured value, and the barrier for holes is 0.88 eV above one group's measured value. This design may miss by another amount.", "quench_ps": 13.8, "partly_crystallised": false, "strongest_bragg_peak_of_the_cations": 0.235, "barriers_ev": {"electrons": 3.058, "holes": 2.082}, "r2scan_gap_at_one_k_point_ev": 1.295, "largest_force_left_ev_angstrom": 0.041, "structure_from_learned_potential": {"lattice_angstrom": [[9.228, 5.328, 0.0], [-9.228, 5.328, 0.0], [0.0, 0.0, 47.44]], "sites_fractional": [["Si", 0.002, 0.4993, 0.5751], ["Si", 0.1687, 0.8303, 0.5774], ["Si", 0.0104, 0.004, 0.5792], ["Si", 0.1711, 0.3413, 0.5765], ["Si", 0.3368, 0.6685, 0.576], ["Si", 0.3351, 0.1702, 0.5772], ["Si", 0.497, 0.5012, 0.5785], ["Si", 0.6704, 0.8365, 0.5782], ["Si", 0.5035, 0.0006, 0.5768], ["Si", 0.6681, 0.3382, 0.5784], ["Si", 0.8414, 0.6679, 0.579], ["Si", 0.8326, 0.1657, 0.5779], ["C", 0.1698, 0.6672, 0.5631], ["C", 0.3346, 0.0003, 0.5655], ["C", 0.1692, 0.1711, 0.5644], ["C", 0.3368, 0.5032, 0.5625], ["C", 0.5041, 0.8347, 0.5636], ["C", 0.5015, 0.3366, 0.565], ["C", 0.6707, 0.6673, 0.5672], ["C", 0.8396, 0.0012, 0.5654], ["C", 0.6683, 0.1706, 0.5645], ["C", 0.8344, 0.5013, 0.564], ["C", 0.0036, 0.8353, 0.565], ["C", 0.9992, 0.331, 0.5644], ["Si", 0.1673, 0.667, 0.5239], ["Si", 0.3333, 0.9997, 0.5248], ["Si", 0.1667, 0.1673, 0.5246], ["Si", 0.3341, 0.5004, 0.5238], ["Si", 0.5008, 0.8335, 0.5242], ["Si", 0.5001, 0.3341, 0.5248], ["Si", 0.6675, 0.6668, 0.5255], ["Si", 0.8348, 0.0002, 0.5251], ["Si", 0.6671, 0.1678, 0.5247], ["Si", 0.833, 0.5003, 0.5244], ["Si", 0.0002, 0.8336, 0.5249], ["Si", 0.9994, 0.3323, 0.5244], ["C", 0.1667, 0.5, 0.5114], ["C", 0.3333, 0.8333, 0.5114], ["C", 0.1667, 1.0, 0.5114], ["C", 0.3333, 0.3333, 0.5114], ["C", 0.5, 0.6667, 0.5114], ["C", 0.5, 0.1667, 0.5114], ["C", 0.6667, 0.5, 0.5114], ["C", 0.8333, 0.8333, 0.5114], ["C", 0.6667, 1.0, 0.5114], ["C", 0.8333, 0.3333, 0.5114], ["C", 0.0, 0.6667, 0.5114], ["C", 0.0, 0.1667, 0.5114], ["Si", 0.1667, 0.5, 0.4715], ["Si", 0.3333, 0.8333, 0.4715], ["Si", 0.1667, 1.0, 0.4715], ["Si", 0.3333, 0.3333, 0.4715], ["Si", 0.5, 0.6667, 0.4715], ["Si", 0.5, 0.1667, 0.4715], ["Si", 0.6667, 0.5, 0.4715], ["Si", 0.8333, 0.8333, 0.4715], ["Si", 0.6667, 1.0, 0.4715], ["Si", 0.8333, 0.3333, 0.4715], ["Si", 0.0, 0.6667, 0.4715], ["Si", 0.0, 0.1667, 0.4715], ["C", 0.1667, 0.6667, 0.4582], ["C", 0.3333, 0.0, 0.4582], ["C", 0.1667, 0.1667, 0.4582], ["C", 0.3333, 0.5, 0.4582], ["C", 0.5, 0.8333, 0.4582], ["C", 0.5, 0.3333, 0.4582], ["C", 0.6667, 0.6667, 0.4582], ["C", 0.8333, 0.0, 0.4582], ["C", 0.6667, 0.1667, 0.4582], ["C", 0.8333, 0.5, 0.4582], ["C", 0.0, 0.8333, 0.4582], ["C", 0.0, 0.3333, 0.4582], ["Si", 0.1667, 0.6667, 0.4184], ["Si", 0.3333, 0.0, 0.4184], ["Si", 0.1667, 0.1667, 0.4184], ["Si", 0.3333, 0.5, 0.4184], ["Si", 0.5, 0.8333, 0.4184], ["Si", 0.5, 0.3333, 0.4184], ["Si", 0.6667, 0.6667, 0.4184], ["Si", 0.8333, 0.0, 0.4184], ["Si", 0.6667, 0.1667, 0.4184], ["Si", 0.8333, 0.5, 0.4184], ["Si", 0.0, 0.8333, 0.4184], ["Si", 0.0, 0.3333, 0.4184], ["C", 1.0, 0.5, 0.4053], ["C", 0.1667, 0.8333, 0.4053], ["C", 0.0, 0.0, 0.4053], ["C", 0.1667, 0.3333, 0.4053], ["C", 0.3333, 0.6667, 0.4053], ["C", 0.3333, 0.1667, 0.4053], ["C", 0.5, 0.5, 0.4053], ["C", 0.6667, 0.8333, 0.4053], ["C", 0.5, 1.0, 0.4053], ["C", 0.6667, 0.3333, 0.4053], ["C", 0.8333, 0.6667, 0.4053], ["C", 0.8333, 0.1667, 0.4053], ["Si", 1.0, 0.5, 0.3654], ["Si", 0.1667, 0.8333, 0.3654], ["Si", 0.0, 0.0, 0.3654], ["Si", 0.1667, 0.3333, 0.3654], ["Si", 0.3333, 0.6667, 0.3654], ["Si", 0.3333, 0.1667, 0.3654], ["Si", 0.5, 0.5, 0.3654], ["Si", 0.6667, 0.8333, 0.3654], ["Si", 0.5, 1.0, 0.3654], ["Si", 0.6667, 0.3333, 0.3654], ["Si", 0.8333, 0.6667, 0.3654], ["Si", 0.8333, 0.1667, 0.3654], ["C", 0.1667, 0.6667, 0.3521], ["C", 0.3333, 0.0, 0.3521], ["C", 0.1667, 0.1667, 0.3521], ["C", 0.3333, 0.5, 0.3521], ["C", 0.5, 0.8333, 0.3521], ["C", 0.5, 0.3333, 0.3521], ["C", 0.6667, 0.6667, 0.3521], ["C", 0.8333, 0.0, 0.3521], ["C", 0.6667, 0.1667, 0.3521], ["C", 0.8333, 0.5, 0.3521], ["C", 0.0, 0.8333, 0.3521], ["C", 0.0, 0.3333, 0.3521], ["H", 0.1667, 0.6667, 0.3295], ["H", 0.3333, 0.0, 0.3295], ["H", 0.1667, 0.1667, 0.3295], ["H", 0.3333, 0.5, 0.3295], ["H", 0.5, 0.8333, 0.3295], ["H", 0.5, 0.3333, 0.3295], ["H", 0.6667, 0.6667, 0.3295], ["H", 0.8333, 0.0, 0.3295], ["H", 0.6667, 0.1667, 0.3295], ["H", 0.8333, 0.5, 0.3295], ["H", 0.0, 0.8333, 0.3295], ["H", 0.0, 0.3333, 0.3295], ["Si", 0.9867, 0.4945, 0.9979], ["Si", 0.175, 0.8378, 0.9968], ["Si", 0.0033, 0.0004, 0.9996], ["Si", 0.1687, 0.3395, 0.9995], ["Si", 0.3356, 0.6684, 0.9997], ["Si", 0.3279, 0.1697, 0.999], ["Si", 0.503, 0.508, 0.0001], ["Si", 0.6661, 0.8318, 0.0017], ["Si", 0.5057, 0.9997, 0.0017], ["Si", 0.658, 0.3313, 0.9995], ["Si", 0.8339, 0.6682, 0.997], ["Si", 0.8336, 0.1677, 0.0076], ["C", 0.1627, 0.6638, 0.0102], ["C", 0.3377, 0.005, 0.0121], ["C", 0.1643, 0.1703, 0.0133], ["C", 0.3332, 0.5021, 0.0136], ["C", 0.4995, 0.833, 0.0147], ["C", 0.4952, 0.3358, 0.0124], ["C", 0.6691, 0.6689, 0.0143], ["C", 0.8346, 0.0001, 0.0127], ["C", 0.6682, 0.1702, 0.0145], ["C", 0.8267, 0.497, 0.0127], ["C", 0.0061, 0.8358, 0.0119], ["C", 0.0005, 0.3359, 0.013], ["Si", 0.1653, 0.6664, 0.0518], ["Si", 0.3332, 0.0006, 0.0525], ["Si", 0.1669, 0.1674, 0.053], ["Si", 0.3337, 0.5004, 0.0531], ["Si", 0.4991, 0.8323, 0.0537], ["Si", 0.4992, 0.3343, 0.0527], ["Si", 0.6671, 0.6664, 0.0532], ["Si", 0.8337, 0.999, 0.0538], ["Si", 0.6668, 0.1679, 0.0543], ["Si", 0.832, 0.5001, 0.0524], ["Si", 0.0017, 0.8334, 0.052], ["Si", 0.0008, 0.3348, 0.0537], ["C", 0.1667, 0.5, 0.0662], ["C", 0.3333, 0.8333, 0.0662], ["C", 0.1667, 1.0, 0.0662], ["C", 0.3333, 0.3333, 0.0662], ["C", 0.5, 0.6667, 0.0662], ["C", 0.5, 0.1667, 0.0662], ["C", 0.6667, 0.5, 0.0662], ["C", 0.8333, 0.8333, 0.0662], ["C", 0.6667, 1.0, 0.0662], ["C", 0.8333, 0.3333, 0.0662], ["C", 0.0, 0.6667, 0.0662], ["C", 0.0, 0.1667, 0.0662], ["Si", 0.1667, 0.5, 0.1061], ["Si", 0.3333, 0.8333, 0.1061], ["Si", 0.1667, 1.0, 0.1061], ["Si", 0.3333, 0.3333, 0.1061], ["Si", 0.5, 0.6667, 0.1061], ["Si", 0.5, 0.1667, 0.1061], ["Si", 0.6667, 0.5, 0.1061], ["Si", 0.8333, 0.8333, 0.1061], ["Si", 0.6667, 1.0, 0.1061], ["Si", 0.8333, 0.3333, 0.1061], ["Si", 0.0, 0.6667, 0.1061], ["Si", 0.0, 0.1667, 0.1061], ["C", 0.1667, 0.6667, 0.1194], ["C", 0.3333, 0.0, 0.1194], ["C", 0.1667, 0.1667, 0.1194], ["C", 0.3333, 0.5, 0.1194], ["C", 0.5, 0.8333, 0.1194], ["C", 0.5, 0.3333, 0.1194], ["C", 0.6667, 0.6667, 0.1194], ["C", 0.8333, 0.0, 0.1194], ["C", 0.6667, 0.1667, 0.1194], ["C", 0.8333, 0.5, 0.1194], ["C", 0.0, 0.8333, 0.1194], ["C", 0.0, 0.3333, 0.1194], ["Si", 0.1667, 0.6667, 0.1592], ["Si", 0.3333, 0.0, 0.1592], ["Si", 0.1667, 0.1667, 0.1592], ["Si", 0.3333, 0.5, 0.1592], ["Si", 0.5, 0.8333, 0.1592], ["Si", 0.5, 0.3333, 0.1592], ["Si", 0.6667, 0.6667, 0.1592], ["Si", 0.8333, 0.0, 0.1592], ["Si", 0.6667, 0.1667, 0.1592], ["Si", 0.8333, 0.5, 0.1592], ["Si", 0.0, 0.8333, 0.1592], ["Si", 0.0, 0.3333, 0.1592], ["C", 1.0, 0.5, 0.1724], ["C", 0.1667, 0.8333, 0.1724], ["C", 0.0, 0.0, 0.1724], ["C", 0.1667, 0.3333, 0.1724], ["C", 0.3333, 0.6667, 0.1724], ["C", 0.3333, 0.1667, 0.1724], ["C", 0.5, 0.5, 0.1724], ["C", 0.6667, 0.8333, 0.1724], ["C", 0.5, 1.0, 0.1724], ["C", 0.6667, 0.3333, 0.1724], ["C", 0.8333, 0.6667, 0.1724], ["C", 0.8333, 0.1667, 0.1724], ["Si", 1.0, 0.5, 0.2123], ["Si", 0.1667, 0.8333, 0.2123], ["Si", 0.0, 0.0, 0.2123], ["Si", 0.1667, 0.3333, 0.2123], ["Si", 0.3333, 0.6667, 0.2123], ["Si", 0.3333, 0.1667, 0.2123], ["Si", 0.5, 0.5, 0.2123], ["Si", 0.6667, 0.8333, 0.2123], ["Si", 0.5, 1.0, 0.2123], ["Si", 0.6667, 0.3333, 0.2123], ["Si", 0.8333, 0.6667, 0.2123], ["Si", 0.8333, 0.1667, 0.2123], ["C", 0.1667, 0.6667, 0.2256], ["C", 0.3333, 0.0, 0.2256], ["C", 0.1667, 0.1667, 0.2256], ["C", 0.3333, 0.5, 0.2256], ["C", 0.5, 0.8333, 0.2256], ["C", 0.5, 0.3333, 0.2256], ["C", 0.6667, 0.6667, 0.2256], ["C", 0.8333, 0.0, 0.2256], ["C", 0.6667, 0.1667, 0.2256], ["C", 0.8333, 0.5, 0.2256], ["C", 0.0, 0.8333, 0.2256], ["C", 0.0, 0.3333, 0.2256], ["H", 0.1667, 0.6667, 0.2481], ["H", 0.3333, 0.0, 0.2481], ["H", 0.1667, 0.1667, 0.2481], ["H", 0.3333, 0.5, 0.2481], ["H", 0.5, 0.8333, 0.2481], ["H", 0.5, 0.3333, 0.2481], ["H", 0.6667, 0.6667, 0.2481], ["H", 0.8333, 0.0, 0.2481], ["H", 0.6667, 0.1667, 0.2481], ["H", 0.8333, 0.5, 0.2481], ["H", 0.0, 0.8333, 0.2481], ["H", 0.0, 0.3333, 0.2481], ["O", 0.6664, 0.3586, 0.6126], ["O", 0.1892, 0.5572, 0.7708], ["O", 0.1254, 0.1927, 0.9234], ["O", 0.4886, 0.0661, 0.7452], ["O", 0.6478, 0.9956, 0.6581], ["O", 0.9547, 0.487, 0.7036], ["O", 0.4127, 0.0692, 0.7978], ["O", 0.7518, 0.2098, 0.9353], ["O", 0.5332, 0.7017, 0.9203], ["Si", 0.4231, 0.4907, 0.8402], ["Si", 0.6982, 0.4517, 0.8949], ["O", 0.0443, 0.0106, 0.6138], ["O", 0.2173, 0.9963, 0.7583], ["O", 0.1655, 0.3585, 0.9654], ["O", 0.0192, 0.6143, 0.657], ["Ba", 0.2311, 0.6966, 0.8587], ["O", 0.296, 0.1658, 0.9648], ["Si", 0.2753, 0.9133, 0.9304], ["Si", 0.3282, 0.5124, 0.625], ["O", 0.547, 0.0102, 0.9686], ["O", 0.5195, 0.169, 0.6508], ["O", 0.4418, 0.0675, 0.928], ["Ba", 0.8947, 0.0814, 0.7993], ["Si", 0.3022, 0.5506, 0.7498], ["Si", 0.654, 0.0962, 0.74], ["O", 0.0014, 0.8792, 0.7194], ["O", 0.0049, 0.5099, 0.6092], ["O", 0.2934, 0.5849, 0.716], ["O", 0.6168, 0.2941, 0.8823], ["Si", 0.0399, 0.5263, 0.7863], ["O", 0.6308, 0.4255, 0.7254], ["Si", 0.4968, 0.0085, 0.8172], ["O", 0.7715, 0.4174, 0.8295], ["O", 0.5119, 0.7585, 0.6846], ["Si", 0.3932, 0.5892, 0.6896], ["O", 0.9295, 0.8481, 0.7737], ["O", 0.3023, 0.4583, 0.9144], ["O", 0.3246, 0.5316, 0.6585], ["Si", 0.1916, 0.1041, 0.6335], ["O", 0.6833, 0.3282, 0.7782], ["O", 0.49, 0.8662, 0.8025], ["O", 0.043, 0.3601, 0.6673], ["Si", 0.3874, 0.1003, 0.7656], ["O", 0.8736, 0.666, 0.6139], ["O", 0.8265, 0.4722, 0.9169], ["Si", 0.5081, 0.7301, 0.7941], ["O", 0.0061, 0.3182, 0.7384], ["O", 0.7285, 0.0655, 0.7654], ["O", 0.5032, 0.5352, 0.966], ["Si", 0.7599, 0.307, 0.8058], ["O", 0.4694, 0.5034, 0.6129], ["Ba", 0.3631, 0.1547, 0.8716], ["O", 0.419, 0.966, 0.8468], ["O", 0.3681, 0.6807, 0.9656], ["Si", 0.0158, 0.652, 0.6243], ["O", 0.6789, 0.5675, 0.7711], ["Si", 0.6646, 0.0001, 0.625], ["Si", 0.5307, 0.3862, 0.6973], ["Si", 0.9585, 0.4487, 0.671], ["O", 0.2311, 0.0156, 0.6569], ["O", 0.1537, 0.8008, 0.612], ["O", 0.2599, 0.8021, 0.9075], ["O", 0.4142, 0.2123, 0.6955], ["Si", 0.0643, 0.2189, 0.6728], ["O", 0.95, 0.453, 0.9647], ["Si", 0.784, 0.716, 0.7881], ["O", 0.4384, 0.274, 0.7629], ["O", 0.4145, 0.5994, 0.8163], ["O", 0.657, 0.8253, 0.9675], ["O", 0.0248, 0.3789, 0.9199], ["Si", 0.911, 0.396, 0.7326], ["O", 0.1902, 0.232, 0.6509], ["Si", 0.6533, 0.3292, 0.6464], ["O", 0.6723, 0.8588, 0.6128], ["O", 0.573, 0.4898, 0.8338], ["O", 0.8344, 0.6659, 0.9644], ["O", 0.9286, 0.0629, 0.6704], ["O", 0.1488, 0.2479, 0.7031], ["O", 0.4597, 0.6692, 0.7621], ["O", 0.4698, 0.4979, 0.6987], ["Si", 0.1546, 0.3535, 0.9309], ["O", 0.5214, 0.9939, 0.6108], ["Ba", 0.8434, 0.8114, 0.6798], ["O", 0.2173, 0.8562, 0.9632], ["Si", 0.7429, 0.5457, 0.8387], ["O", 0.6715, 0.1413, 0.8179], ["O", 0.4502, 0.59, 0.8694], ["Si", 0.1501, 0.0872, 0.9443], ["O", 0.8329, 0.6853, 0.8183], ["Si", 0.5868, 0.1451, 0.9472], ["O", 0.6827, 0.788, 0.7956], ["O", 0.4076, 0.951, 0.6846], ["Si", 0.8848, 0.3812, 0.9339], ["Si", 0.5169, 0.6868, 0.9538], ["O", 0.9285, 0.3506, 0.7982], ["O", 0.6405, 0.9939, 0.7132], ["Si", 0.0522, 0.9499, 0.749], ["Si", 0.6081, 0.4009, 0.7596], ["O", 0.8023, 0.3443, 0.6571], ["O", 0.9426, 0.5139, 0.7576], ["O", 0.8078, 0.1445, 0.6123], ["O", 0.7883, 0.5823, 0.8714], ["O", 0.0113, 0.0124, 0.9653], ["O", 0.1861, 0.3754, 0.6102], ["O", 0.0772, 0.6317, 0.8117], ["O", 0.2688, 0.3842, 0.7502], ["O", 0.3266, 0.172, 0.6114], ["O", 0.2922, 0.333, 0.8438], ["Si", 0.5466, 0.9259, 0.6856], ["Si", 0.3881, 0.0838, 0.6729], ["O", 0.3382, 0.6571, 0.6105], ["O", 0.5665, 0.4813, 0.9061], ["O", 0.6125, 0.2858, 0.9663], ["O", 0.1742, 0.9866, 0.9222], ["Si", 0.4664, 0.5539, 0.902], ["Si", 0.1197, 0.2609, 0.7356], ["O", 0.6251, 0.4347, 0.6677], ["O", 0.055, 0.1085, 0.7528], ["O", 0.7489, 0.2624, 0.728]]}, "structure_after_r2scan": {"lattice_angstrom": [[9.228, 5.328, 0.0], [-9.228, 5.328, 0.0], [0.0, 0.0, 47.44]], "sites_fractional": [["Si", 0.0003, 0.4972, 0.5753], ["Si", 0.1662, 0.8275, 0.5778], ["Si", 0.0079, 0.0018, 0.5789], ["Si", 0.1694, 0.3388, 0.5764], ["Si", 0.3351, 0.6665, 0.5761], ["Si", 0.3329, 0.168, 0.5775], ["Si", 0.4957, 0.4993, 0.5785], ["Si", 0.6688, 0.8344, 0.5782], ["Si", 0.502, 0.9987, 0.5769], ["Si", 0.666, 0.3357, 0.5784], ["Si", 0.8392, 0.6656, 0.5791], ["Si", 0.8308, 0.1635, 0.578], ["C", 0.1683, 0.6653, 0.5632], ["C", 0.333, 0.9984, 0.5658], ["C", 0.1677, 0.1692, 0.5643], ["C", 0.3355, 0.5015, 0.5626], ["C", 0.5023, 0.8328, 0.5637], ["C", 0.4998, 0.3345, 0.5651], ["C", 0.6692, 0.6656, 0.5672], ["C", 0.8379, 0.9995, 0.5653], ["C", 0.6669, 0.1691, 0.5646], ["C", 0.8327, 0.4991, 0.5641], ["C", 0.0018, 0.8333, 0.565], ["C", 0.9977, 0.3292, 0.5646], ["Si", 0.1672, 0.6667, 0.5241], ["Si", 0.3329, 0.9992, 0.525], ["Si", 0.1665, 0.1671, 0.5246], ["Si", 0.3339, 0.5001, 0.5239], ["Si", 0.5004, 0.833, 0.5243], ["Si", 0.4997, 0.3337, 0.525], ["Si", 0.6672, 0.6664, 0.5255], ["Si", 0.8346, 0.9999, 0.5251], ["Si", 0.6669, 0.1676, 0.5248], ["Si", 0.8326, 0.4998, 0.5246], ["Si", 0.9999, 0.8332, 0.525], ["Si", 0.999, 0.3319, 0.5245], ["C", 0.1667, 0.5, 0.5114], ["C", 0.3333, 0.8333, 0.5114], ["C", 0.1667, 1.0, 0.5114], ["C", 0.3333, 0.3333, 0.5114], ["C", 0.5, 0.6667, 0.5114], ["C", 0.5, 0.1667, 0.5114], ["C", 0.6667, 0.5, 0.5114], ["C", 0.8333, 0.8333, 0.5114], ["C", 0.6667, 1.0, 0.5114], ["C", 0.8333, 0.3333, 0.5114], ["C", 0.0, 0.6667, 0.5114], ["C", 0.0, 0.1667, 0.5114], ["Si", 0.1667, 0.5, 0.4715], ["Si", 0.3333, 0.8333, 0.4715], ["Si", 0.1667, 1.0, 0.4715], ["Si", 0.3333, 0.3333, 0.4715], ["Si", 0.5, 0.6667, 0.4715], ["Si", 0.5, 0.1667, 0.4715], ["Si", 0.6667, 0.5, 0.4715], ["Si", 0.8333, 0.8333, 0.4715], ["Si", 0.6667, 1.0, 0.4715], ["Si", 0.8333, 0.3333, 0.4715], ["Si", 0.0, 0.6667, 0.4715], ["Si", 0.0, 0.1667, 0.4715], ["C", 0.1667, 0.6667, 0.4582], ["C", 0.3333, 0.0, 0.4582], ["C", 0.1667, 0.1667, 0.4582], ["C", 0.3333, 0.5, 0.4582], ["C", 0.5, 0.8333, 0.4582], ["C", 0.5, 0.3333, 0.4582], ["C", 0.6667, 0.6667, 0.4582], ["C", 0.8333, 0.0, 0.4582], ["C", 0.6667, 0.1667, 0.4582], ["C", 0.8333, 0.5, 0.4582], ["C", 0.0, 0.8333, 0.4582], ["C", 0.0, 0.3333, 0.4582], ["Si", 0.1667, 0.6667, 0.4184], ["Si", 0.3333, 0.0, 0.4184], ["Si", 0.1667, 0.1667, 0.4184], ["Si", 0.3333, 0.5, 0.4184], ["Si", 0.5, 0.8333, 0.4184], ["Si", 0.5, 0.3333, 0.4184], ["Si", 0.6667, 0.6667, 0.4184], ["Si", 0.8333, 0.0, 0.4184], ["Si", 0.6667, 0.1667, 0.4184], ["Si", 0.8333, 0.5, 0.4184], ["Si", 0.0, 0.8333, 0.4184], ["Si", 0.0, 0.3333, 0.4184], ["C", 1.0, 0.5, 0.4053], ["C", 0.1667, 0.8333, 0.4053], ["C", 0.0, 0.0, 0.4053], ["C", 0.1667, 0.3333, 0.4053], ["C", 0.3333, 0.6667, 0.4053], ["C", 0.3333, 0.1667, 0.4053], ["C", 0.5, 0.5, 0.4053], ["C", 0.6667, 0.8333, 0.4053], ["C", 0.5, 1.0, 0.4053], ["C", 0.6667, 0.3333, 0.4053], ["C", 0.8333, 0.6667, 0.4053], ["C", 0.8333, 0.1667, 0.4053], ["Si", 1.0, 0.5, 0.3654], ["Si", 0.1667, 0.8333, 0.3654], ["Si", 0.0, 0.0, 0.3654], ["Si", 0.1667, 0.3333, 0.3654], ["Si", 0.3333, 0.6667, 0.3654], ["Si", 0.3333, 0.1667, 0.3654], ["Si", 0.5, 0.5, 0.3654], ["Si", 0.6667, 0.8333, 0.3654], ["Si", 0.5, 1.0, 0.3654], ["Si", 0.6667, 0.3333, 0.3654], ["Si", 0.8333, 0.6667, 0.3654], ["Si", 0.8333, 0.1667, 0.3654], ["C", 0.1667, 0.6667, 0.3521], ["C", 0.3333, 0.0, 0.3521], ["C", 0.1667, 0.1667, 0.3521], ["C", 0.3333, 0.5, 0.3521], ["C", 0.5, 0.8333, 0.3521], ["C", 0.5, 0.3333, 0.3521], ["C", 0.6667, 0.6667, 0.3521], ["C", 0.8333, 0.0, 0.3521], ["C", 0.6667, 0.1667, 0.3521], ["C", 0.8333, 0.5, 0.3521], ["C", 0.0, 0.8333, 0.3521], ["C", 0.0, 0.3333, 0.3521], ["H", 0.1667, 0.6667, 0.3295], ["H", 0.3333, 0.0, 0.3295], ["H", 0.1667, 0.1667, 0.3295], ["H", 0.3333, 0.5, 0.3295], ["H", 0.5, 0.8333, 0.3295], ["H", 0.5, 0.3333, 0.3295], ["H", 0.6667, 0.6667, 0.3295], ["H", 0.8333, 0.0, 0.3295], ["H", 0.6667, 0.1667, 0.3295], ["H", 0.8333, 0.5, 0.3295], ["H", 0.0, 0.8333, 0.3295], ["H", 0.0, 0.3333, 0.3295], ["Si", 0.9859, 0.4929, 0.9981], ["Si", 0.1736, 0.8359, 0.997], ["Si", 0.0024, 0.999, 0.9998], ["Si", 0.1677, 0.3378, 0.9998], ["Si", 0.335, 0.6672, 0.9996], ["Si", 0.3272, 0.168, 0.9991], ["Si", 0.5023, 0.5065, 0.0001], ["Si", 0.665, 0.8306, 0.0015], ["Si", 0.5049, 0.9987, 0.0018], ["Si", 0.6575, 0.3302, 0.9995], ["Si", 0.8333, 0.6667, 0.9971], ["Si", 0.8327, 0.1669, 0.0074], ["C", 0.1622, 0.6625, 0.0101], ["C", 0.3367, 0.0036, 0.0122], ["C", 0.1638, 0.1691, 0.0134], ["C", 0.3324, 0.5009, 0.0135], ["C", 0.4986, 0.8321, 0.0147], ["C", 0.4949, 0.3347, 0.0123], ["C", 0.6686, 0.668, 0.0142], ["C", 0.8338, 0.9992, 0.0127], ["C", 0.6674, 0.1692, 0.0146], ["C", 0.8264, 0.496, 0.0127], ["C", 0.0051, 0.8345, 0.0119], ["C", 0.9999, 0.3347, 0.0132], ["Si", 0.1651, 0.6659, 0.0517], ["Si", 0.3331, 0.0003, 0.0524], ["Si", 0.1668, 0.1672, 0.0529], ["Si", 0.3335, 0.5001, 0.0529], ["Si", 0.4988, 0.8319, 0.0536], ["Si", 0.4991, 0.3343, 0.0526], ["Si", 0.6669, 0.6662, 0.053], ["Si", 0.8335, 0.9989, 0.0537], ["Si", 0.6668, 0.1679, 0.0542], ["Si", 0.8317, 0.4996, 0.0523], ["Si", 0.0016, 0.8332, 0.0519], ["Si", 0.0004, 0.3342, 0.0537], ["C", 0.1667, 0.5, 0.0662], ["C", 0.3333, 0.8333, 0.0662], ["C", 0.1667, 1.0, 0.0662], ["C", 0.3333, 0.3333, 0.0662], ["C", 0.5, 0.6667, 0.0662], ["C", 0.5, 0.1667, 0.0662], ["C", 0.6667, 0.5, 0.0662], ["C", 0.8333, 0.8333, 0.0662], ["C", 0.6667, 1.0, 0.0662], ["C", 0.8333, 0.3333, 0.0662], ["C", 0.0, 0.6667, 0.0662], ["C", 0.0, 0.1667, 0.0662], ["Si", 0.1667, 0.5, 0.1061], ["Si", 0.3333, 0.8333, 0.1061], ["Si", 0.1667, 1.0, 0.1061], ["Si", 0.3333, 0.3333, 0.1061], ["Si", 0.5, 0.6667, 0.1061], ["Si", 0.5, 0.1667, 0.1061], ["Si", 0.6667, 0.5, 0.1061], ["Si", 0.8333, 0.8333, 0.1061], ["Si", 0.6667, 1.0, 0.1061], ["Si", 0.8333, 0.3333, 0.1061], ["Si", 0.0, 0.6667, 0.1061], ["Si", 0.0, 0.1667, 0.1061], ["C", 0.1667, 0.6667, 0.1194], ["C", 0.3333, 0.0, 0.1194], ["C", 0.1667, 0.1667, 0.1194], ["C", 0.3333, 0.5, 0.1194], ["C", 0.5, 0.8333, 0.1194], ["C", 0.5, 0.3333, 0.1194], ["C", 0.6667, 0.6667, 0.1194], ["C", 0.8333, 0.0, 0.1194], ["C", 0.6667, 0.1667, 0.1194], ["C", 0.8333, 0.5, 0.1194], ["C", 0.0, 0.8333, 0.1194], ["C", 0.0, 0.3333, 0.1194], ["Si", 0.1667, 0.6667, 0.1592], ["Si", 0.3333, 0.0, 0.1592], ["Si", 0.1667, 0.1667, 0.1592], ["Si", 0.3333, 0.5, 0.1592], ["Si", 0.5, 0.8333, 0.1592], ["Si", 0.5, 0.3333, 0.1592], ["Si", 0.6667, 0.6667, 0.1592], ["Si", 0.8333, 0.0, 0.1592], ["Si", 0.6667, 0.1667, 0.1592], ["Si", 0.8333, 0.5, 0.1592], ["Si", 0.0, 0.8333, 0.1592], ["Si", 0.0, 0.3333, 0.1592], ["C", 1.0, 0.5, 0.1724], ["C", 0.1667, 0.8333, 0.1724], ["C", 0.0, 0.0, 0.1724], ["C", 0.1667, 0.3333, 0.1724], ["C", 0.3333, 0.6667, 0.1724], ["C", 0.3333, 0.1667, 0.1724], ["C", 0.5, 0.5, 0.1724], ["C", 0.6667, 0.8333, 0.1724], ["C", 0.5, 1.0, 0.1724], ["C", 0.6667, 0.3333, 0.1724], ["C", 0.8333, 0.6667, 0.1724], ["C", 0.8333, 0.1667, 0.1724], ["Si", 1.0, 0.5, 0.2123], ["Si", 0.1667, 0.8333, 0.2123], ["Si", 0.0, 0.0, 0.2123], ["Si", 0.1667, 0.3333, 0.2123], ["Si", 0.3333, 0.6667, 0.2123], ["Si", 0.3333, 0.1667, 0.2123], ["Si", 0.5, 0.5, 0.2123], ["Si", 0.6667, 0.8333, 0.2123], ["Si", 0.5, 1.0, 0.2123], ["Si", 0.6667, 0.3333, 0.2123], ["Si", 0.8333, 0.6667, 0.2123], ["Si", 0.8333, 0.1667, 0.2123], ["C", 0.1667, 0.6667, 0.2256], ["C", 0.3333, 0.0, 0.2256], ["C", 0.1667, 0.1667, 0.2256], ["C", 0.3333, 0.5, 0.2256], ["C", 0.5, 0.8333, 0.2256], ["C", 0.5, 0.3333, 0.2256], ["C", 0.6667, 0.6667, 0.2256], ["C", 0.8333, 0.0, 0.2256], ["C", 0.6667, 0.1667, 0.2256], ["C", 0.8333, 0.5, 0.2256], ["C", 0.0, 0.8333, 0.2256], ["C", 0.0, 0.3333, 0.2256], ["H", 0.1667, 0.6667, 0.2481], ["H", 0.3333, 0.0, 0.2481], ["H", 0.1667, 0.1667, 0.2481], ["H", 0.3333, 0.5, 0.2481], ["H", 0.5, 0.8333, 0.2481], ["H", 0.5, 0.3333, 0.2481], ["H", 0.6667, 0.6667, 0.2481], ["H", 0.8333, 0.0, 0.2481], ["H", 0.6667, 0.1667, 0.2481], ["H", 0.8333, 0.5, 0.2481], ["H", 0.0, 0.8333, 0.2481], ["H", 0.0, 0.3333, 0.2481], ["O", 0.6614, 0.353, 0.6128], ["O", 0.177, 0.5389, 0.7711], ["O", 0.1264, 0.19, 0.9234], ["O", 0.4753, 0.0512, 0.7448], ["O", 0.6394, 0.9848, 0.6581], ["O", 0.9425, 0.4735, 0.704], ["O", 0.3987, 0.0493, 0.7975], ["O", 0.7509, 0.2067, 0.9352], ["O", 0.5341, 0.6971, 0.9201], ["Si", 0.4164, 0.4765, 0.841], ["Si", 0.6953, 0.4443, 0.8955], ["O", 0.0395, 0.0074, 0.6135], ["O", 0.2033, 0.9805, 0.7582], ["O", 0.1633, 0.3547, 0.9656], ["O", 0.0096, 0.6055, 0.6574], ["Ba", 0.2316, 0.6865, 0.8587], ["O", 0.2951, 0.1629, 0.9648], ["Si", 0.2728, 0.9074, 0.9307], ["Si", 0.3262, 0.5088, 0.6249], ["O", 0.5475, 0.0088, 0.9687], ["O", 0.5122, 0.1609, 0.6507], ["O", 0.4398, 0.0615, 0.9281], ["Ba", 0.8808, 0.0644, 0.7999], ["Si", 0.2908, 0.5353, 0.7499], ["Si", 0.6411, 0.0812, 0.7402], ["O", 0.9866, 0.8666, 0.719], ["O", 0.0017, 0.5065, 0.6095], ["O", 0.2835, 0.5718, 0.7161], ["O", 0.615, 0.2852, 0.8839], ["Si", 0.0286, 0.5091, 0.7868], ["O", 0.6177, 0.4094, 0.7258], ["Si", 0.4844, 0.9925, 0.8173], ["O", 0.76, 0.3991, 0.8303], ["O", 0.5022, 0.748, 0.6848], ["Si", 0.3845, 0.5784, 0.6898], ["O", 0.9157, 0.8321, 0.7733], ["O", 0.3015, 0.4567, 0.915], ["O", 0.3191, 0.5225, 0.6584], ["Si", 0.1853, 0.0993, 0.6333], ["O", 0.6705, 0.3128, 0.7787], ["O", 0.4764, 0.8472, 0.8036], ["O", 0.0375, 0.3546, 0.6676], ["Si", 0.3738, 0.0835, 0.7655], ["O", 0.8691, 0.6617, 0.614], ["O", 0.8268, 0.4703, 0.9172], ["Si", 0.4962, 0.7128, 0.7947], ["O", 0.9934, 0.3027, 0.7388], ["O", 0.7126, 0.0466, 0.7656], ["O", 0.5028, 0.5329, 0.966], ["Si", 0.7477, 0.2909, 0.806], ["O", 0.4683, 0.5011, 0.613], ["Ba", 0.3595, 0.142, 0.8735], ["O", 0.4091, 0.9544, 0.8472], ["O", 0.3685, 0.6783, 0.9655], ["Si", 0.0101, 0.6469, 0.6246], ["O", 0.6646, 0.5511, 0.7712], ["Si", 0.6625, 0.996, 0.6251], ["Si", 0.5212, 0.375, 0.6974], ["Si", 0.9497, 0.4401, 0.6713], ["O", 0.2235, 0.0082, 0.6563], ["O", 0.1484, 0.7954, 0.6123], ["O", 0.2571, 0.7967, 0.9075], ["O", 0.4037, 0.2016, 0.6952], ["Si", 0.0548, 0.2105, 0.6726], ["O", 0.9462, 0.4462, 0.9651], ["Si", 0.772, 0.6994, 0.7881], ["O", 0.4252, 0.2573, 0.7635], ["O", 0.4032, 0.5815, 0.8167], ["O", 0.6559, 0.8228, 0.9673], ["O", 0.0237, 0.3748, 0.92], ["Si", 0.8995, 0.3816, 0.7331], ["O", 0.183, 0.225, 0.6513], ["Si", 0.646, 0.3213, 0.6464], ["O", 0.6705, 0.8552, 0.6128], ["O", 0.5645, 0.4746, 0.8336], ["O", 0.8344, 0.6627, 0.9646], ["O", 0.9179, 0.0564, 0.6689], ["O", 0.134, 0.2318, 0.7031], ["O", 0.4476, 0.6538, 0.7626], ["O", 0.4622, 0.4884, 0.6991], ["Si", 0.1536, 0.3497, 0.9312], ["O", 0.5205, 0.9914, 0.6108], ["Ba", 0.8256, 0.8048, 0.6794], ["O", 0.2162, 0.8522, 0.9634], ["Si", 0.734, 0.5301, 0.8388], ["O", 0.6584, 0.1244, 0.8178], ["O", 0.4494, 0.5811, 0.8695], ["Si", 0.1495, 0.0838, 0.9445], ["O", 0.8245, 0.668, 0.8179], ["Si", 0.5859, 0.142, 0.9471], ["O", 0.6706, 0.7705, 0.7963], ["O", 0.3979, 0.9409, 0.6841], ["Si", 0.8839, 0.3778, 0.934], ["Si", 0.5168, 0.6838, 0.9537], ["O", 0.9156, 0.3335, 0.7983], ["O", 0.6298, 0.9816, 0.713], ["Si", 0.0384, 0.935, 0.7488], ["Si", 0.5947, 0.3844, 0.7599], ["O", 0.7942, 0.3344, 0.6572], ["O", 0.9313, 0.4987, 0.7582], ["O", 0.8053, 0.1405, 0.6125], ["O", 0.7801, 0.5717, 0.8712], ["O", 0.011, 0.0093, 0.9654], ["O", 0.1846, 0.3716, 0.6103], ["O", 0.0675, 0.6134, 0.8124], ["O", 0.2573, 0.3687, 0.75], ["O", 0.3218, 0.1704, 0.6116], ["O", 0.2863, 0.3198, 0.8458], ["Si", 0.5365, 0.9153, 0.6853], ["Si", 0.3795, 0.0745, 0.6725], ["O", 0.3362, 0.6538, 0.6107], ["O", 0.5632, 0.4731, 0.9068], ["O", 0.6105, 0.2818, 0.9663], ["O", 0.1727, 0.9819, 0.9225], ["Si", 0.4653, 0.5475, 0.9023], ["Si", 0.1068, 0.2456, 0.7357], ["O", 0.6173, 0.4254, 0.668], ["O", 0.0419, 0.0935, 0.753], ["O", 0.7373, 0.2481, 0.7286]]}, "definitions": "The barrier for holes is the channel's valence edge less the insulator's, and that for electrons is the insulator's conduction edge less the channel's. By our own rule, the glass's valence edge passes over one filled level for every 20 anions, which in oxides usually puts it 0.2 to 0.7 eV under the highest, and with nitrogen can put it further. Its conduction edge passes over up to as many empty levels that are spread over fewer than ten atoms.", "run_times": ["r²SCAN and HSE06 on the channel's crystal (8 atoms): 8 s on 16 vCPUs (Intel Xeon).", "melt, quench and vibrations of the glass with PET-MAD, 6 runs (113 atoms): 2,093 to 2,197 s each on 4 vCPUs (AMD EPYC).", "r²SCAN relaxation of the glass in the DFT code, 6 runs (113 atoms): 228 to 357 s each on 16 vCPUs (AMD EPYC, Intel Xeon).", "levels of the glass in the DFT code, once with HSE06 and twice with dielectric-dependent PBE0, 6 runs (113 atoms): 229 to 503 s each on 16 vCPUs (AMD EPYC, Intel Xeon).", "melt and quench of the insulator on the channel with PET-MAD, 10 runs (287 atoms): 700 to 5,873 s each on 16 vCPUs (AMD EPYC, Intel Xeon).", "r²SCAN relaxation of the stack in the DFT code, 10 runs (383 atoms): 205 to 491 s each on 16 vCPUs (Intel Xeon)."]}